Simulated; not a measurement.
{"formula": "Bi2Mo2O9", "space_group": "P2_1/c", "property": "relaxed structure and ground state", "method": {"name": "BLYP", "program": "dft", "in_general": "The crystal is relaxed with density functional theory in a plane-wave PAW code, using BLYP, a GGA functional, with spin. DFT starts from a learned potential's guess (PET-MAD or PET-OMat) where that lies near the starting structure, and from the starting structure too where the guess goes far. A few collinear magnetic orders are tried wherever a moment survives, and the relaxation keeps the starting symmetry unless such an order lowers it. All this is at 0 K, for perfectly ordered crystals, without zero-point energy, spin–orbit coupling, a Hubbard U or long-range dispersion forces.", "caveats": ["Spin–orbit coupling, which is left out, may narrow this gap. In our tests on 266 insulators with bismuth, pooled over methods from PBE and r²SCAN to hybrids and G₀W₀, it took 0.45 eV off the gap in the median, and up to 1.7."]}, "structure": {"cell": {"a": 12.242, "b": 11.177, "c": 17.422, "beta": 134.53}, "sites": [["Bi", "4e", 0.003, 0.1261, 0.2411], ["Bi", "4e", 0.3418, 0.6117, 0.2533], ["Bi", "4e", 0.3412, 0.6301, 0.6077], ["Bi", "4e", 0.3654, 0.1206, 0.6004], ["Mo", "4e", 0.0035, 0.6267, 0.9212], ["Mo", "4e", 0.0098, 0.628, 0.5921], ["Mo", "4e", 0.325, 0.622, 0.9186], ["Mo", "4e", 0.3401, 0.1317, 0.9232], ["O", "4e", 0.0726, 0.2457, 0.6733], ["O", "4e", 0.0712, 0.5091, 0.895], ["O", "4e", 0.0802, 0.0049, 0.9007], ["O", "4e", 0.0956, 0.7412, 0.694], ["O", "4e", 0.1366, 0.1995, 0.0308], ["O", "4e", 0.1506, 0.0631, 0.6], ["O", "4e", 0.1589, 0.5706, 0.6028], ["O", "4e", 0.1687, 0.6814, 0.0569], ["O", "4e", 0.2077, 0.5124, 0.8154], ["O", "4e", 0.2169, 0.2523, 0.8935], ["O", "4e", 0.2185, 0.7455, 0.9054], ["O", "4e", 0.2329, 0.0102, 0.8305], ["O", "4e", 0.4182, 0.55, 0.0432], ["O", "4e", 0.4427, 0.0775, 0.0586], ["O", "4e", 0.4557, 0.6788, 0.9111], ["O", "4e", 0.4617, 0.1795, 0.9084], ["O", "4e", 0.4601, 0.7379, 0.7548], ["O", "4e", 0.4753, 0.0129, 0.7478]], "relaxed_in": "BLYP", "starting_structure": "a measured one from the Crystallography Open Database", "before_relaxation": {"space_group": "P2_1/c", "cell": {"a": 11.899, "b": 10.813, "c": 16.86, "beta": 134.76}, "sites": [["Bi", "4e", 0.0027, 0.1232, 0.2441], ["Bi", "4e", 0.3408, 0.6228, 0.253], ["Bi", "4e", 0.345, 0.6229, 0.6033], ["Bi", "4e", 0.3566, 0.1209, 0.6002], ["Mo", "4e", 0.0053, 0.625, 0.9216], ["Mo", "4e", 0.0079, 0.6272, 0.5893], ["Mo", "4e", 0.3301, 0.623, 0.9173], ["Mo", "4e", 0.3365, 0.1321, 0.9209], ["O", "4e", 0.075, 0.241, 0.674], ["O", "4e", 0.079, 0.505, 0.899], ["O", "4e", 0.091, 0.006, 0.907], ["O", "4e", 0.098, 0.74, 0.694], ["O", "4e", 0.137, 0.2, 0.038], ["O", "4e", 0.143, 0.056, 0.595], ["O", "4e", 0.158, 0.563, 0.605], ["O", "4e", 0.168, 0.687, 0.056], ["O", "4e", 0.211, 0.512, 0.808], ["O", "4e", 0.214, 0.249, 0.899], ["O", "4e", 0.22, 0.743, 0.909], ["O", "4e", 0.227, 0.011, 0.823], ["O", "4e", 0.432, 0.546, 0.044], ["O", "4e", 0.436, 0.066, 0.053], ["O", "4e", 0.449, 0.692, 0.903], ["O", "4e", 0.453, 0.187, 0.903], ["O", "4e", 0.467, 0.739, 0.752], ["O", "4e", 0.472, 0.007, 0.745]]}}, "values": {"volume_Å3_per_atom": 16.34, "density_g_per_cm3": 5.89, "formation_energy_eV_per_atom": -1.85, "band_gap_eV": 2.94, "least_direct_gap_eV": 2.97, "magnetic_order": "none"}, "measured": ["The calculation began from the structure of COD 1529758 (Chen and Sleight, Journal of Solid State Chemistry, 1986)."], "notes_on_the_results": {"notes": ["Relaxed Bi₂Mo₂O₉: space group P2_1/c, 104 atoms in the primitive cell, 16.34 Å³ per atom, 5.89 g/cm³", "Neighbours: Bi1 has 8 O at 2.36 to 2.68 Å [BiO₈ square antiprism]. Bi2 and Bi4 have 7 O at 2.20 to 3.02 Å [1 more O at 3.10 to 3.13 Å]. Bi3 has 8 O (3 at 2.22 to 2.27, 2 at 2.66 to 2.68 and 3 at 3.02 to 3.05 Å). Mo1, Mo2, Mo3 and Mo4 have 4 O at 1.75 to 1.83 Å [MoO₄ tetrahedron, angles 105 to 117°]. O1, O3, O7, O9, O13 and O15 have 1 Mo at 1.78 to 1.82 Å and 1 Bi at 2.27 to 2.44 Å (Mo–O–Bi 134 to 144°). O2, O5 and O16 have 1 Mo at 1.75 to 1.78 Å and 1 Bi at 2.65 to 2.93 Å (Mo–O–Bi 133 to 150°). O4, O6, O8 and O12 have 1 Mo at 1.79 to 1.83 Å and 2 Bi at 2.58 to 2.91 Å. O10, O11 and O14 have 1 Mo at 1.80 to 1.83 Å and 2 Bi (1 at 2.39 to 2.49 and 1 at 3.02 to 3.03 Å). O17 and O18 have 3 Bi at 2.20 to 2.27 Å. The shortest Bi–Bi distance is 3.63 Å, Bi–Mo 3.87 Å and Mo–Mo 3.97 Å.", "Formation energy: −1.850 eV per atom, from rhombohedral Bi (space group R-3m), bcc Mo (space group Im-3m) and O₂ molecules.", "Magnetism: no moments survive from a start with parallel spins.", "Band gap (BLYP): 2.94 eV, indirect, from the zone-boundary point k = (0, 0, 0.5) to a point near k = (0.5, 0, −0.28). At their nearest, the two edges' k-points lie 0.29 Å⁻¹ apart. The least direct gap is 2.97 eV, at a point near k = (0.34, 0, −0.03). Spin–orbit coupling, which is left out, may narrow this gap. In our tests on 266 insulators with bismuth, pooled over methods from PBE and r²SCAN to hybrids and G₀W₀, it took 0.45 eV off the gap in the median, and up to 1.7. Here k is in the reciprocal axes of the conventional cell."]}, "run_times": {"this_calculation": ["The learned potential PET-MAD, first guess at the structure, which DFT may not use (104 atoms): 50 s on 4 vCPUs (AMD EPYC).", "BLYP single point, 2 runs (104 atoms): 54 s (36 k-points) and 67 s (8 k-points, spin-polarised) on 16 vCPUs (AMD EPYC).", "BLYP relaxation (104 atoms, 8 k-points, 11 steps): 73 s on 16 vCPUs (AMD EPYC).", "BLYP single point with band energies, 3 runs (104 atoms, 8 k-points): from 70 s (bands at 38 k-points) to 84 s (bands at 44 k-points) on 16 vCPUs (AMD EPYC), summing to 3.8 min.", "Together these used 1.9 vCPU-hours."]}}